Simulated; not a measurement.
{"formula": "Rb2Te2O7", "space_group": "Pbam", "property": "relaxed structure and formation energy", "method": {"name": "r²SCAN", "program": "our DFT code", "known_error": "On oxides and halides in our tests, it missed measured formation enthalpies by 0.07 eV per atom and volumes by 1% on average. Its competing phases and elements may have used any of our builds. Put on one zero, their energies agreed within 0.13 meV per atom in nine of ten, but about one magnetic run in fifty ended in another state."}, "notes": ["A learned potential took the relaxation's first steps, and DFT finished it. No distortion of lower symmetry was looked for, except any that an order of spins or orbitals brings, so the crystal may be unstable against one.", "The values with spin–orbit coupling rest on a further run, with no atom moved. All the others leave it out. In our tests on six compounds, our DFT code and VASP differed by 0.01 eV per atom on average in the coupling's effect on the formation energy.", "The hull is built from a list of measured and predicted phases of these elements, in the same method. Most of those were relaxed by a learned potential and then loosely by DFT, which in a few left the potential's cell as it was.", "A label such as O1 counts that element's sites, in the structure's order.", "The formation energy is relative to bcc Rb, trigonal Te and O₂ molecules.", "The gap in r²SCAN is typically 20 to 30% too narrow, by our tests."], "structure": {"cell": {"a": 6.265, "b": 14.069, "c": 3.852}, "sites": [["Rb", "4g", 0.1433, 0.1801, 0], ["Te", "4h", 0.2148, 0.447, 0.5], ["O", "2b", 0, 0, 0.5], ["O", "4g", 0.2242, 0.4568, 0], ["O", "4h", 0.0982, 0.5772, 0.5], ["O", "4h", 0.2109, 0.822, 0.5]], "relaxed_in": "r²SCAN", "before_relaxation": {"source": "a guess, made by putting other elements into another crystal's structure, and relaxing or resizing it with learned potentials", "space_group": "Pbam", "cell": {"a": 6.302, "b": 14.111, "c": 3.86}, "sites": [["Rb", "4g", 0.1451, 0.1785, 0], ["Te", "4h", 0.2149, 0.4468, 0.5], ["O", "2b", 0, 0, 0.5], ["O", "4g", 0.2266, 0.4597, 0], ["O", "4h", 0.0972, 0.5776, 0.5], ["O", "4h", 0.2105, 0.8214, 0.5]]}}, "values": {"formation_energy_eV_per_atom": -1.35, "energy_above_hull_meV_per_atom": 0, "cohesive_energy_eV_per_atom": 3.71, "band_gap_eV": 1.55, "gap_is_direct": false, "least_direct_gap_eV": 2.15, "density_g_per_cm3": 5.26, "volume_Å3_per_atom": 15.43, "magnetic_order": "none", "formation_energy_with_spin_orbit_eV_per_atom": -1.337, "band_gap_with_spin_orbit_eV": 1.56, "least_direct_gap_with_spin_orbit_eV": 2.15, "dimensions_of_bonding": 3, "is_polar": false, "nearest_neighbours_Å": {"Te–O": 1.82, "Rb–O": 2.9}, "neighbours": {"Rb": "10 O at 2.90 to 3.31 Å [1 more O at 3.93 Å]", "Te": "6 O at 1.82 to 1.99 Å [TeO₆ octahedron, angles 78 to 98°]", "O1": "2 Te at 1.94 Å (180° apart) and 4 Rb at 3.31 Å", "O2": "2 Te at 1.93 Å (171° apart) and 2 Rb at 3.25 and 3.26 Å", "O3": "2 Te at 1.97 and 1.99 Å (102° apart) and 2 Rb at 2.90 Å", "O4": "1 Te at 1.82 Å and 4 Rb (2 at 2.92 and 2 at 2.94 Å)"}, "shortest_distances_of_other_pairs_Å": {"Rb–Rb": 3.7}, "lowest_mixture_of_other_formulas": [{"formula": "RbTe2O6", "space_group": "C2/m", "share_of_atoms": 0.545, "formation_energy_eV_per_atom": -1.272, "structure_is_by_analogy": true}, {"formula": "Rb2TeO4", "space_group": "P4_122", "share_of_atoms": 0.424, "formation_energy_eV_per_atom": -1.517, "structure_is_by_analogy": true}, {"formula": "O2", "space_group": "C2/m", "share_of_atoms": 0.03, "formation_energy_eV_per_atom": -0.028, "structure_is_from": "the Materials Project"}], "energy_above_that_mixture_meV_per_atom": -12}, "notes_on_the_results": {"notes": ["Through its 6 O, Te shares an edge with 1 Te, and corners with 3 Te (Te–O–Te 171 to 180°). That count leaves out Rb.", "Estimates put some other structures of this formula higher. They rest partly on a stored DFT result in our DFT code's r²SCAN+rVV10, shifted by a fit to the scale of our DFT code's r²SCAN, and partly on a structure that a learned potential relaxed, and DFT didn't. The nearest are in space groups Imma and C2/c, and are estimated to lie about 65 and 145 meV per atom higher.", "The relaxed crystal is itself among the listed phases, one built by analogy with a form of Rb₂W₂O₇.", "No moments survive from a start with parallel spins.", "The band gap is indirect, from the zone-boundary point k = (0.5, 0.5, 0.5) to Γ. The least direct gap lies at Γ. Here k is in the reciprocal axes of the conventional cell."]}, "run_times": {"relaxation_and_ground_state": ["The learned potential PET-MAD, first guess at the structure, which DFT may not use (22 atoms): 8 s on 4 vCPUs (AMD EPYC).", "Our DFT code, r²SCAN single point, 3 runs (22 atoms): from 9 s (24 k-points) to 37 s (24 k-points, spin-polarised) on 4 vCPUs (Intel Xeon), summing to 67 s.", "Our DFT code, r²SCAN relaxation (22 atoms, 24 k-points, 6 steps): 27 s on 4 vCPUs (Intel Xeon).", "Our DFT code, r²SCAN single point with band energies (22 atoms, 24 k-points, bands at 57 k-points): 17 s on 16 vCPUs (Intel Xeon).", "Our DFT code, r²SCAN single point with band energies, 2 runs (22 atoms, 24 k-points): 16 s (bands at 15 k-points) and 18 s (bands at 7 k-points) on 4 vCPUs (Intel Xeon).", "Our DFT code, r²SCAN+SOC single point with band energies (22 atoms, 24 k-points, bands at 11 k-points): 18 s on 16 vCPUs (Intel Xeon).", "Together these used 18 vCPU-minutes."]}}